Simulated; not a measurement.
{"series": "Guests making the same hops into vacancies of amorphous Ta₃₉Al₁₄N₄₇, in which only the guest changes", "guest": "Si", "host": "amorphous Ta₃₉Al₁₄N₄₇", "what": "One Si atom on a site of Ta, hopping into a vacancy of that site's element beside it. A real glass needn't diffuse by vacancies, which can close up, above all when it's warm.", "method": "Plane-wave PAW DFT in our DFT code, in neutral cells at the host's own lattice, with a Gaussian smearing of 0.1 eV and no vibrational terms. r²SCAN relaxed the atoms to about 0.025 eV/Å, and ran climbing-image elastic bands to 0.06, at the one k-point (¼, ¼, ¼) and without the program's default test that a top has only one unstable direction. Its energies are single points with a search for lower electronic states, on a shifted 2×2×2 mesh, with a smooth cutoff centred on 510 eV, and are extrapolated to no smearing. PBEsol and RPBE have the same structures, scaled to the host's volume in that functional, with no relaxation or search of their own, so a very low barrier can come out negative. They start from r²SCAN's state, or for a foreign guest from V to Ni afresh, with a moment on it.", "search": "The learned potential PET-MAD-S 1.6 tried 24 random vacancies, each with up to three of its nearest like atoms. 22 stayed open at both ends of a hop with a barrier, and each took its easiest such hop. r²SCAN ran 12 of them for the host's own atom, and these are among those that it confirmed. So they aren't a fair sample of all its sites, and probably favour that atom over a guest. A guest starts from that atom's band. The potential also relaxed three bowed paths for it, and r²SCAN ran the lowest that went another way, if that was about as low. Other neighbours' hops, and the vacancy's way back round the guest, weren't tried.", "definitions": "The substitution energy is that of exchanging a host atom for the guest, with both elements as reservoirs. It and the binding count from any lower state to which the host relaxed once its atom was put back (host_settled_by_eV). A vacancy's formation energy is against its own element too. The binding is positive where the guest makes the vacancy cheaper to form. The barrier is the path's top over its start. The activation over the host's own atom is the guest's barrier, less that atom's on the same hop and less the binding. An element's reference is its crystal, relaxed in each functional: diamond-type Si; body-centred cubic Ta. A rate is (kT/h) exp(−barrier/kT), with that prefactor assumed, for a guest that is already at the start. It ignores the hop back, and so is no rate of diffusion. Neighbours lie within 0.45 Å of the sum of the two covalent radii. Charges and volumes are Bader's, and are null where the program warned of unstable basins at or beside the guest, and for Be, whose charges proved erratic. Moments are Hirshfeld's, and in a host that is otherwise no magnet a small one on the cell alone may be an artefact. atoms_near lists those within 3.6 Å of the guest, by their x, y and z from it in Å. band is at the one k-point, and gives each image's distance of the guest from its start in Å, and its energy in eV. Of the other bands, an unfinished one was usually stopped as too high, so its top is no saddle, and one to no well ends under 0.05 eV below its top. band's_warnings are the program's own codes. estimated_change_at_a_relaxed_volume_eV comes from the pressures and the bulk modulus, and isn't included in any value.", "lab_check": "This sort of host hasn't been checked. In metallic glasses, changes between guests in the main method's mean activation over the host's own atom missed those in measured activation energies of diffusion by 105% of their size.", "known_errors": "Sites differ, and one guest's barriers in one host scatter by a median 60% of their mean. A missed path leaves a barrier too high. Twice as many bowed paths from another seed moved 48 barriers by a mean of 0.000 eV (0.0% of their mean size). Going from the one k-point to the mesh moved 1309 barriers of voids and vacancies by a mean of 0.05 eV (5% of their mean size), and a 3×3×3 mesh then moved 16 voids' barriers by a mean of 0.02 eV (1% of their mean size). VASP's r²SCAN, on the same structures, differed from 23 barriers by a mean of 0.005 eV (0.5% of their mean size). The test of a top's order left 13 voids' barriers unchanged, 12 of them in metallic glasses. Three more, in trial cells of nitrides, gave no comparison, as the repeat found a lower start. No larger cell was tried.", "the_host": {"cells": "3 periodic cells with no surface, chosen from four or five for a low energy and no strong Bragg peak, though so small a cell can be partly ordered or demixed. Learned potentials quenched them from the melt (NEP89, under 1 GPa, at about 500 and 600 K/ps; PET-MAD-S 1.6 at about 200 K/ps), with springs to keep hot anions from pairing. The learned PET-MAD-S 1.6 annealed each briefly and kept whichever of 430 or more local disturbances, swaps of unlike atoms among them, lowered it, and r²SCAN relaxed it to about zero stress. Such a glass can still settle further, and a deposited film can be more porous, less pure or crystalline.", "atoms_in_a_cell": {"Al": 16, "N": 52, "Ta": 44}, "in_r²SCAN_without_spin": {"density_g_cm3": 11.05, "one_cell's_rough_bulk_modulus_GPa": 220, "states_at_the_Fermi_level_per_eV_and_atom": 0.23}}, "over_the_hops": {"on_Ta_sites": {"substitution_energy_eV": {"count": 4, "mean": {"r²SCAN": 1.97, "PBEsol": 1.87, "RPBE": 1.82}, "r²SCAN's_range": [1.5], "r²SCAN's_standard_error": 0.17, "methods'_agreement_beyond_0.05_eV": {"on_each_member's_sign": {"agree": 4, "disagree": 0}, "on_each_pair's_order": {"agree": 5, "disagree": 0, "too_close_to_tell": 1}}}, "binding_to_the_vacancy_eV": {"count": 2, "mean": {"PBEsol": 0.17, "RPBE": 0.06}, "r²SCAN's_range": [0.28], "r²SCAN's_standard_error": 0.13, "methods'_agreement_beyond_0.05_eV": {"on_each_member's_sign": {"agree": 1, "disagree": 1}, "on_each_pair's_order": {"agree": 1, "disagree": 0}}}, "barrier_eV": {"count": 3, "mean": {"r²SCAN": 0.67, "RPBE": 0.65}, "r²SCAN's_range": [0.25, 1.17], "r²SCAN's_standard_error": 0.27, "methods'_agreement_beyond_0.05_eV": {"on_each_member's_sign": {"agree": 3, "disagree": 0}, "on_each_pair's_order": {"agree": 3, "disagree": 0}}}, "activation_over_the_host's_own_atom_eV": {"count": 2, "mean": {"PBEsol": -0.61, "RPBE": -0.53}, "r²SCAN's_range": [-1.07], "r²SCAN's_standard_error": 0.43, "methods'_agreement_beyond_0.05_eV": {"on_each_member's_sign": {"agree": 2, "disagree": 0}, "on_each_pair's_order": {"agree": 1, "disagree": 0}}}}}, "hops": [{"hop": 1, "cell": 1, "between_sites_of": "Ta", "barrier_eV": {"r²SCAN": 1.17, "PBEsol": 1.24, "RPBE": 1.17}, "end_over_start_eV": {"r²SCAN": -0.02, "PBEsol": -0.14, "RPBE": -0.01}, "substitution_energy_eV": {"r²SCAN": 2.1, "PBEsol": 1.87, "RPBE": 1.86}, "binding_to_the_vacancy_eV": {"r²SCAN": 0.28, "PBEsol": 0.22}, "activation_over_the_host's_own_atom_eV": {"r²SCAN": -1.07, "PBEsol": -0.95, "RPBE": -0.96}, "barrier_of_the_host's_own_atom_eV": {"r²SCAN": 1.95, "PBEsol": 1.96, "RPBE": 1.94}, "vacancy's_formation_energy_with_no_guest_eV": {"r²SCAN": 3.14, "PBEsol": 3.39, "RPBE": 2.72}, "log10_of_the_hop's_rate_per_s": {"100 °C": {"r²SCAN": -2.9, "PBEsol": -3.8, "RPBE": -2.9, "spread": 0.9}, "400 °C": {"r²SCAN": 4.4, "PBEsol": 3.9, "RPBE": 4.4, "spread": 0.5}}, "in_r²SCAN": {"with_no_vacancy": {"distance_from_the_site_Å": 0.6, "neighbours": {"N": {"count": 1, "shortest_Å": 1.88, "mean_Å": 1.88}, "Ta": {"count": 8, "shortest_Å": 2.68, "mean_Å": 2.89}}, "charge_e": 0.17, "volume_Å³": 15.2, "moment_μB": 0.0}, "at_the_start": {"neighbours": {"N": {"count": 3, "shortest_Å": 1.8, "mean_Å": 1.81}, "Ta": {"count": 5, "shortest_Å": 2.76, "mean_Å": 2.95}}, "charge_e": 1.89, "volume_Å³": 8.9, "moment_μB": 0.0}, "at_the_top": {"neighbours": {"Al": {"count": 1, "shortest_Å": 2.66, "mean_Å": 2.66}, "N": {"count": 2, "shortest_Å": 1.79, "mean_Å": 1.79}, "Ta": {"count": 4, "shortest_Å": 2.64, "mean_Å": 2.9}}, "charge_e": 1.57, "volume_Å³": 11.5, "moment_μB": 0.0, "atoms_near": "N 1.08 -0.84 -1.15; N -1.18 -0.39 1.29; N -1.49 -1.53 -1.13; Ta 0.99 2.43 0.30; Al 1.22 0.67 -2.27; Ta -1.22 1.63 1.73; N -0.42 1.30 -2.73; Ta -2.16 -2.11 0.69; Ta 0.04 -2.50 -1.96; N 2.17 -1.98 1.38; N 2.42 1.95 -1.56; Ta 2.85 -1.99 -0.54; Ta -0.88 -0.80 3.38; Ta 1.34 1.55 2.95"}, "moving_most_across_the_top": "the guest", "at_the_end": {"neighbours": {"N": {"count": 4, "shortest_Å": 1.83, "mean_Å": 1.96}, "Ta": {"count": 2, "shortest_Å": 2.68, "mean_Å": 2.86}}, "charge_e": 2.15, "volume_Å³": 8.1, "moment_μB": 0.0}, "jump_Å": 2.75, "neighbours_left_behind": 6, "other_atoms_that_moved_over_1_Å": [], "band": [[0.0, 0.0], [0.3, 0.58], [0.9, 1.13], [1.4, 0.66], [1.8, 0.53], [2.1, 0.41], [2.5, 0.36], [2.8, -0.1]], "other_bands'_tops_eV": ["1.29 (unfinished)"], "moved_with_spin": false, "rise_in_the_cell's_pressure_from_start_to_top_GPa": 0.21, "estimated_change_at_a_relaxed_volume_eV": {"barrier": 0.0}}}, {"hop": 2, "cell": 1, "between_sites_of": "Ta", "doubts": ["Some of these results are doubtful; see the notes after them."], "barrier_eV": {"r²SCAN": 0.58, "PBEsol": 0.5, "RPBE": 0.56}, "end_over_start_eV": {"r²SCAN": -2.2, "PBEsol": -2.48, "RPBE": -2.03}, "substitution_energy_eV": {"PBEsol": 2.13, "RPBE": 2.07}, "binding_to_the_vacancy_eV": {"PBEsol": 0.11, "RPBE": -0.08}, "activation_over_the_host's_own_atom_eV": {"r²SCAN": -0.2, "PBEsol": -0.28, "RPBE": -0.1}, "barrier_of_the_host's_own_atom_eV": {"r²SCAN": 0.77, "PBEsol": 0.67, "RPBE": 0.74}, "vacancy's_formation_energy_with_no_guest_eV": {"r²SCAN": 3.38, "PBEsol": 4.07, "RPBE": 2.87}, "log10_of_the_hop's_rate_per_s": {"100 °C": {"r²SCAN": 5.0, "PBEsol": 6.1, "RPBE": 5.4, "spread": 1.1}, "400 °C": {"r²SCAN": 8.8, "PBEsol": 9.4, "RPBE": 9.0, "spread": 0.6}}, "in_r²SCAN": {"with_no_vacancy": {"distance_from_the_site_Å": 0.2, "neighbours": {"N": {"count": 2, "shortest_Å": 1.86, "mean_Å": 1.86}, "Ta": {"count": 5, "shortest_Å": 2.66, "mean_Å": 2.83}}, "charge_e": 1.13, "volume_Å³": 10.9, "moment_μB": 0.0}, "at_the_start": {"neighbours": {"Al": {"count": 2, "shortest_Å": 2.52, "mean_Å": 2.63}, "N": {"count": 4, "shortest_Å": 1.75, "mean_Å": 1.79}, "Ta": {"count": 2, "shortest_Å": 2.97, "mean_Å": 3.11}}, "charge_e": 3.1, "volume_Å³": 3.8, "moment_μB": 0.0, "atoms_near": "N 0.28 -0.60 1.62; N 0.24 -1.14 -1.36; N 1.48 1.01 0.13; N -1.59 0.47 -0.72; Al -0.61 0.21 -2.44; Al 2.72 -0.33 -0.20; Ta 1.50 1.13 2.30; N -2.36 -0.70 1.85; N 0.26 1.76 -2.51; Ta -3.12 -0.91 0.05; Ta 0.35 -2.82 1.78; Ta -0.93 -2.91 -1.40; N -1.45 2.47 1.88; Ta -0.97 -0.66 3.31; Al 1.99 1.38 -2.64; Ta 1.88 -2.38 -1.93"}, "at_the_top": {"neighbours": {"Al": {"count": 1, "shortest_Å": 2.63, "mean_Å": 2.63}, "N": {"count": 3, "shortest_Å": 1.75, "mean_Å": 1.76}, "Ta": {"count": 2, "shortest_Å": 2.82, "mean_Å": 3.04}}, "charge_e": 2.96, "volume_Å³": 4.5, "moment_μB": 0.0, "atoms_near": "N 0.48 -0.92 1.40; N -1.50 0.04 -0.93; N 1.65 0.67 -0.06; N 0.40 -1.65 -1.51; N -0.94 1.67 1.50; Al -0.46 -0.33 -2.57; Ta 1.68 0.75 2.13; Al 2.77 -0.80 -0.30; N -2.10 -1.24 1.65; N 0.39 1.24 -2.66; Ta -2.95 -1.38 -0.13; Ta -0.65 -1.23 3.11; Ta 0.85 -3.04 1.45"}, "moving_most_across_the_top": "the guest", "at_the_end": {"neighbours": {"Al": {"count": 1, "shortest_Å": 2.66, "mean_Å": 2.66}, "N": {"count": 5, "shortest_Å": 1.8, "mean_Å": 1.92}, "Ta": {"count": 3, "shortest_Å": 3.06, "mean_Å": 3.1}}, "charge_e": 3.04, "volume_Å³": 4.1, "moment_μB": 0.0}, "jump_Å": 2.22, "neighbours_left_behind": 5, "other_atoms_that_moved_over_1_Å": [], "band": [[0.0, 0.0], [0.1, 0.0], [0.6, 0.61], [1.1, -0.17], [1.3, -0.34], [1.4, -0.18], [1.7, -1.4], [2.1, -1.72], [2.2, -2.51], [2.4, -3.22], [2.2, -2.2]], "band's_warnings": ["neb_end_point"], "moved_with_spin": false, "rise_in_the_cell's_pressure_from_start_to_top_GPa": -0.28, "estimated_change_at_a_relaxed_volume_eV": {"barrier": 0.0}}, "notes_on_the_results": {"doubts": ["Between its ends the band dips 1.0 eV below both, so the barrier isn't that of leaving the lowest state on the way."]}}, {"hop": 3, "cell": 2, "between_sites_of": "Ta", "no_barrier": "The guest hardly rests at its start, as its path rises by under 0.05 eV, on the band or in the single points.", "no_binding": "The guest's places with and without the vacancy are 1.1 Å apart, so the difference between two sites might count as binding.", "doubts": ["At the start, the guest lies over 1 Å from its place in the hop of the host's own atom."], "substitution_energy_eV": {"r²SCAN": 1.95, "PBEsol": 1.84, "RPBE": 1.85}, "barrier_of_the_host's_own_atom_eV": {"r²SCAN": 1.05, "PBEsol": 1.41, "RPBE": 1.13}, "vacancy's_formation_energy_with_no_guest_eV": {"r²SCAN": 2.57, "PBEsol": 2.83, "RPBE": 1.99}, "in_r²SCAN": {"with_no_vacancy": {"distance_from_the_site_Å": 0.4, "neighbours": {"N": {"count": 5, "shortest_Å": 1.81, "mean_Å": 1.87}, "Ta": {"count": 5, "shortest_Å": 2.85, "mean_Å": 2.99}}, "charge_e": 3.06, "volume_Å³": 4.0, "moment_μB": 0.0}, "at_the_start": {"neighbours": {"N": {"count": 3, "shortest_Å": 1.63, "mean_Å": 1.68}, "Ta": {"count": 2, "shortest_Å": 2.93, "mean_Å": 2.96}}, "charge_e": 3.02, "volume_Å³": 5.0, "moment_μB": 0.0, "atoms_near": "N 0.36 -1.50 0.53; N -1.27 0.77 0.77; N 1.03 0.51 -1.29; N 1.08 2.21 1.52; Ta -0.60 2.79 0.67; Ta 2.23 -1.98 -0.17; N -0.61 2.63 -1.61; N 3.07 -0.19 0.89; Al -0.38 -3.15 0.78; Ta 1.39 -1.11 -2.82; Ta 3.12 0.91 -0.74; N -2.93 0.63 -1.50; Ta -2.33 0.37 2.41; N -0.52 -0.66 -3.33; Ta 0.24 1.61 -3.16"}}}, {"hop": 4, "cell": 3, "between_sites_of": "Ta", "left_the_site": "With no vacancy beside it, the guest slid 1.0 Å off the site.", "no_binding": "The guest's places with and without the vacancy are 1.3 Å apart, so the difference between two sites might count as binding.", "barrier_eV": {"r²SCAN": 0.25, "PBEsol": 0.18, "RPBE": 0.22}, "end_over_start_eV": {"r²SCAN": -0.76, "PBEsol": -0.27, "RPBE": -0.73}, "substitution_energy_eV": {"r²SCAN": 1.5, "PBEsol": 1.63, "RPBE": 1.49}, "barrier_of_the_host's_own_atom_eV": {"r²SCAN": 2.09, "PBEsol": 2.01, "RPBE": 1.96}, "vacancy's_formation_energy_with_no_guest_eV": {"r²SCAN": 1.34, "PBEsol": 1.52, "RPBE": 1.1}, "log10_of_the_hop's_rate_per_s": {"100 °C": {"r²SCAN": 9.6, "PBEsol": 10.5, "RPBE": 9.9, "spread": 0.9}, "400 °C": {"r²SCAN": 11.3, "PBEsol": 11.8, "RPBE": 11.5, "spread": 0.5}}, "in_r²SCAN": {"with_no_vacancy": {"distance_from_the_site_Å": 1.0, "neighbours": {"Al": {"count": 1, "shortest_Å": 2.58, "mean_Å": 2.58}, "N": {"count": 2, "shortest_Å": 1.74, "mean_Å": 1.77}, "Ta": {"count": 5, "shortest_Å": 2.43, "mean_Å": 2.79}}, "charge_e": 0.95, "volume_Å³": 12.0, "moment_μB": 0.0}, "at_the_start": {"neighbours": {"N": {"count": 2, "shortest_Å": 1.84, "mean_Å": 1.84}, "Ta": {"count": 5, "shortest_Å": 2.71, "mean_Å": 2.79}}, "charge_e": 1.06, "volume_Å³": 13.3, "moment_μB": 0.0, "atoms_near": "N 0.84 -0.05 -1.63; N -0.55 1.45 1.00; Ta -2.49 0.97 0.48; Ta 1.13 1.27 2.12; Ta 1.83 -1.15 1.75; Ta 1.51 -2.18 -0.94; N -1.98 -1.84 0.89; Ta 2.80 0.36 -0.81; N -0.44 -2.48 -1.61; N 2.56 2.05 0.55; Ta -0.36 -1.25 -3.18"}, "at_the_top": {"neighbours": {"N": {"count": 2, "shortest_Å": 1.86, "mean_Å": 1.86}, "Ta": {"count": 6, "shortest_Å": 2.66, "mean_Å": 2.97}}, "charge_e": 0.99, "volume_Å³": 15.0, "moment_μB": 0.0, "atoms_near": "N 1.02 -0.65 -1.41; N -0.49 1.12 1.41; Ta -2.43 0.60 0.90; Ta 1.21 0.82 2.47; Ta 2.87 -0.09 -0.39; Ta -1.95 0.63 -2.21; Ta 1.61 -2.62 -0.54; N -0.33 -2.94 -1.19; N -1.86 -2.26 1.32; Ta 1.15 0.84 -2.90; Ta -0.28 -1.72 -2.76; N 2.68 1.62 0.99; Ta 1.95 -1.59 2.20"}, "moving_most_across_the_top": "the guest", "at_the_end": {"neighbours": {"Al": {"count": 2, "shortest_Å": 2.55, "mean_Å": 2.58}, "N": {"count": 1, "shortest_Å": 1.8, "mean_Å": 1.8}, "Ta": {"count": 5, "shortest_Å": 2.72, "mean_Å": 2.85}}, "charge_e": null, "moment_μB": 0.0}, "jump_Å": 2.09, "neighbours_left_behind": 5, "other_atoms_that_moved_over_1_Å": [], "band": [[0.0, 0.0], [0.6, 0.28], [1.3, -0.26], [1.4, -0.68], [1.4, -0.79], [1.9, -0.51], [2.2, -0.62], [2.2, -0.63], [2.1, -0.7], [2.1, -0.58], [2.1, -0.62]], "band's_warnings": ["neb_end_point"], "moved_with_spin": false, "rise_in_the_cell's_pressure_from_start_to_top_GPa": 0.08, "estimated_change_at_a_relaxed_volume_eV": {"barrier": 0.0}}}], "run_times": ["r²SCAN relaxations and elastic bands in our DFT code, for a hop into a vacancy, 4 runs (111 atoms): 35 to 70 s each on one H200.", "searches for lower electronic states, and single points in r²SCAN, PBEsol and RPBE, in our DFT code, 7 runs (111 to 112 atoms): 40 to 117 s each on one H200.", "a search for paths on the learned potential PET-MAD-S 1.6, 4 runs (111 atoms): 676 to 917 s each on 4 vCPUs (AMD EPYC).", "r²SCAN relaxations and elastic bands in our DFT code, for a hop into a vacancy, 4 runs (111 atoms): 58 to 101 s each on one H100.", "searches for lower electronic states, and single points in r²SCAN, PBEsol and RPBE, in our DFT code, 8 runs (111 to 112 atoms): 38 to 144 s each on one H100.", "r²SCAN relaxations in our DFT code, of a guest on the host's site, 4 runs (112 atoms): 213 to 474 s each on 8 vCPUs (AMD EPYC 9755, Intel Xeon).", "r²SCAN relaxation of an element's crystal in our DFT code, 2 runs (1 to 2 atoms): 6 to 11 s each on 8 vCPUs (AMD EPYC).", "PBEsol relaxation of an element's crystal in our DFT code, 2 runs (1 to 2 atoms): 5 to 8 s each on 8 vCPUs (AMD EPYC).", "RPBE relaxation of an element's crystal in our DFT code, 2 runs (1 to 2 atoms): 6 to 9 s each on 8 vCPUs (AMD EPYC)."]}